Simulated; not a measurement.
{"film": "amorphous InGaZnO₄ (cooled at 3 K/ps)", "defect": "one added H", "method": "Plane-wave PAW DFT in VASP 6.6.1, with the potentials In_d, Ga_d_GW, Zn, O and H, at 450 eV, in a periodic amorphous cell of about 72 metal atoms, made self-consistent at the one k-point (¼, ¼, ¼). Each run begins with a rough one in PBEsol, which in a charged cell gives a BRMIX warning, as it starts from neutral atoms. Every run is a single point at a structure that r²SCAN relaxed in our DFT code, in a cell that a learned potential had quenched. A defect's structure is a minimum from a search about one site. It needn't be the lowest there, nor its charge the stable one. The cell has one defect for about 100 O, and a uniform background cancels any charge. Its O are matched to the perfect film's by the least movement, which also names any vacant site, and a distance from the defect is from the nearest of that site and its H. The O K edge is the absorption of X-rays by one O's 1s electron, in the dipole approximation, as the mean of three polarisations. The cell is made self-consistent, without spin, with a whole 1s electron or half of one taken from that O and from the cell, in the meta-GGA r²SCAN or LAK. With that density held, the empty levels are found at four special k-points. A line's energy is its level, plus the cost in total energy of the whole hole in the same functional, plus one constant for each method, which puts crystalline ZnO's highest peak at 537.6 eV, the median of seven published spectra, which span 1.1 eV. Lines are Gaussians, 1 eV wide at half height, and there are no vibrations or excitations of a second electron. Everything is for 528 to 548 eV. The edge is where the cross-section first reaches 0.25 Mb, the mean energy is weighted by it, and a peak is a maximum that stands out by 3% of the highest. An initial-state shift is the depth of r²SCAN's 1s level with no hole, less the mean in the perfect cell. For that, the levels of the half of the atoms that lie furthest from the defect are aligned with the perfect cell's. The O is the hydroxyl's, or at a vacancy the one within 4 Å whose level the vacancy changes most, up or down. It's compared with the O at the same site of the perfect film. A film's spectrum would be the mean over all its O. The initial-state shifts aren't corrected for the charged defect's periodic images or background. In, Ga and Zn count as bonded to O within 2.65, 2.35 and 2.5 Å, and to H within 2.45, 2.2 and 2.25, and H to O within 1.3.", "film's_making": "The film is modelled by 8 cubic, periodic and stoichiometric cells of 168 atoms, with no surface and no hydrogen of their own. A learned potential cooled each from a melt, at 3 K/ps from 1,900 to 700 K, at no pressure. r²SCAN relaxed the cells to zero pressure, though a cube keeps a shear stress of about 1 GPa, and aged them: it put a vacancy (neutral, and +2) or a proton at each O, or a hydride beside each metal atom, relaxed, undid that and relaxed again, and kept any form that was over 0.04 eV lower with no O–O or metal–metal bond. A wider search can still find lower ones. A sputtered or ALD film isn't made so, and its structure may differ.", "known_errors": "At three sites in r²SCAN with a whole hole, a 3×3×3 mesh in place of the four k-points changed the cross-section by 1% on average, and moved the edge and peaks by at most 0.1 eV, though a faint peak can come or go. No larger cell was tried, and no second code has repeated a spectrum.", "lab_check": "Six measured peaks of crystalline β-Ga₂O₃, In₂O₃ and Mg(OH)₂ were compared with our nearest ones. On the scale that we had fixed beforehand, from the highest peaks of ZnO and MgO, r²SCAN's with a whole hole were 1.0 eV off on average, or 30% of the peaks' spacing, which misses our bar of 15%. That matched different peaks of MgO, so after seeing the spectra we set the scale here on ZnO alone. On it the miss is 0.5 eV (15%) with a whole hole in either functional, which is no fresh test. Half a hole does as well on the oxides, but gives no separate first peak in the hydroxide. The heights weren't checked, and we found no measured spectrum of a film like these or of a defect.", "series": "O K edges: added H atoms in amorphous InGaZnO₄ (cooled at 3 K/ps)", "cell": {"name": "cell 6, site 120", "atoms_with_no_defect": "In24 Ga24 Zn24 O96", "side_Å": 12.9, "film's_density_g/cm³": 5.88}, "charge": "+1", "hydrogen_is": "a hydroxyl", "atoms_within_4_Å_of_the_defect_or_described_below,_by_their_numbers_in_this_cell,_xyz_in_Å": "H 168: 0.00 0.00 0.00; O 120: -0.76 -0.12 0.61; O 142: 1.42 0.77 -0.92; O 151: 1.32 -2.07 0.04; In 15: 1.32 2.04 0.91; In 5: -0.56 -2.30 1.12; In 3: -2.57 -0.08 -0.53; Zn 68: 0.51 0.24 -2.68; O 87: 0.08 -1.62 -2.47; Zn 62: 2.83 -0.78 -0.51; O 82: -2.13 -2.21 -0.44; O 123: 1.25 0.87 2.73; O 139: -1.12 1.26 -2.85; O 116: -2.62 1.97 -0.68; O 145: 3.19 0.17 1.14; O 109: 0.03 3.33 -0.72; Ga 43: -0.32 0.37 3.41; O 75: -0.58 -1.43 3.09; Ga 26: 1.06 -3.10 -1.47; O 74: -0.47 3.05 1.97; Ga 44: -1.40 2.87 -1.93; Ga 37: 2.80 1.70 -1.81; Ga 32: -1.71 -2.40 -2.38", "O": "atom 120", "is": "a hydroxyl's O", "neighbours_(and_how_many_O_each_metal_has)": "In at 2.14 Å (5 O), In at 2.25 Å (5 O); H at 0.979 Å", "from_the_defect_Å": 0.98, "in_the_perfect_film": "Ga at 1.93 Å (4 O), In at 2.11 Å (5 O), In at 2.20 Å (5 O)", "moved_from_there_Å": 0.53, "initial-state_shift_in_r²SCAN_eV": 0.41, "of_which_the_change_from_the_perfect_film_eV": 0.81, "absorption_in_the_perfect_film": {"cross-section_in_Mb_at_every_0.5_eV_from_528_eV": {"r²SCAN, whole hole": "0.00 0.00 0.00 0.00 0.01 0.05 0.15 0.35 0.63 0.76 0.73 0.65 0.60 0.62 0.67 0.64 0.57 0.62 0.76 0.87 0.87 0.77 0.73 0.76 0.70 0.61 0.50 0.43 0.42 0.39 0.35 0.34 0.32 0.32 0.32 0.33 0.37 0.39 0.37 0.34 0.33", "r²SCAN, half a hole": "0.00 0.00 0.00 0.01 0.04 0.10 0.22 0.41 0.65 0.80 0.76 0.65 0.63 0.65 0.72 0.67 0.63 0.69 0.82 0.93 0.92 0.87 0.93 0.97 0.97 0.87 0.71 0.62 0.55 0.49 0.44 0.40 0.38 0.37 0.37 0.41 0.45 0.44 0.41 0.39 0.38", "LAK, whole hole": "0.00 0.00 0.00 0.00 0.02 0.06 0.15 0.36 0.63 0.74 0.72 0.64 0.59 0.61 0.67 0.65 0.57 0.60 0.72 0.82 0.83 0.73 0.69 0.71 0.68 0.60 0.51 0.44 0.43 0.40 0.36 0.35 0.32 0.31 0.31 0.33 0.37 0.38 0.36 0.33 0.33"}, "peaks_in_eV_(and_Mb)": {"r²SCAN, whole hole": "532.5 (0.76), 535.1 (0.68), 537.7 (0.88), 539.5 (0.76), 546.4 (0.39)", "r²SCAN, half a hole": "532.6 (0.81), 535.0 (0.72), 537.7 (0.95), 539.6 (0.97), 546.1 (0.45)", "LAK, whole hole": "532.6 (0.74), 535.1 (0.68), 537.8 (0.84), 539.5 (0.71), 546.4 (0.38)"}, "edge_eV": {"r²SCAN, whole hole": 531.3, "r²SCAN, half a hole": 531.1, "LAK, whole hole": 531.27}, "mean_energy_eV": {"r²SCAN, whole hole": 538.48, "r²SCAN, half a hole": 538.68, "LAK, whole hole": 538.47}}, "absorption_with_the_defect": {"cross-section_in_Mb_at_every_0.5_eV_from_528_eV": {"r²SCAN, whole hole": "0.00 0.00 0.00 0.00 0.00 0.00 0.00 0.01 0.05 0.14 0.34 0.60 0.69 0.63 0.59 0.66 0.83 1.00 1.01 0.92 1.03 1.13 1.09 0.91 0.71 0.70 0.68 0.58 0.50 0.44 0.41 0.40 0.38 0.35 0.35 0.32 0.30 0.29 0.32 0.38 0.42", "r²SCAN, half a hole": "0.00 0.00 0.00 0.00 0.00 0.00 0.01 0.03 0.09 0.20 0.37 0.57 0.66 0.58 0.48 0.52 0.61 0.66 0.66 0.69 0.85 1.08 1.28 1.17 1.07 1.12 1.05 0.92 0.77 0.66 0.62 0.57 0.51 0.45 0.41 0.37 0.35 0.35 0.39 0.44 0.46", "LAK, whole hole": "0.00 0.00 0.00 0.00 0.00 0.00 0.00 0.01 0.04 0.12 0.29 0.55 0.70 0.68 0.63 0.65 0.81 1.03 1.07 0.94 0.96 1.08 1.06 0.90 0.70 0.64 0.66 0.58 0.49 0.43 0.40 0.40 0.38 0.36 0.35 0.33 0.30 0.30 0.31 0.36 0.41"}, "peaks_in_eV_(and_Mb)": {"r²SCAN, whole hole": "533.9 (0.69), 536.7 (1.03), 538.6 (1.13)", "r²SCAN, half a hole": "534.0 (0.66), 539.1 (1.28), 540.5 (1.12)", "LAK, whole hole": "534.1 (0.70), 536.8 (1.08), 538.6 (1.09)"}, "edge_eV": {"r²SCAN, whole hole": 532.81, "r²SCAN, half a hole": 532.68, "LAK, whole hole": 532.91}, "mean_energy_eV": {"r²SCAN, whole hole": 539.2, "r²SCAN, half a hole": 539.82, "LAK, whole hole": 539.21}}, "change_from_the_perfect_film_eV": {"edge": {"r²SCAN, whole hole": 1.51, "r²SCAN, half a hole": 1.58, "LAK, whole hole": 1.64}, "mean energy": {"r²SCAN, whole hole": 0.72, "r²SCAN, half a hole": 1.14, "LAK, whole hole": 0.74}}, "run_times": ["r²SCAN ground state, with core levels and field gradients, in VASP, 2 runs (168 to 169 atoms): 781 to 799 s each on 16 vCPUs (AMD EPYC).", "r²SCAN single point with a core hole, and its absorption at that density, in VASP, 2 runs (168 to 169 atoms): 2,710 to 3,285 s each on 16 vCPUs (AMD EPYC, Intel Xeon).", "r²SCAN single point with half a core hole, and its absorption at that density, in VASP, 2 runs (168 to 169 atoms): 2,192 to 2,542 s each on 16 vCPUs (AMD EPYC).", "LAK single point with a core hole, and its absorption at that density, in VASP, 2 runs (168 to 169 atoms): 2,830 to 3,383 s each on 16 vCPUs (AMD EPYC, Intel Xeon).", "LAK ground state, with core levels and field gradients, in VASP, 2 runs (168 to 169 atoms): 1,186 to 1,612 s each on 16 vCPUs (AMD EPYC)."]}